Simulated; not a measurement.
{"formula": "YRh8P2", "space_group": "C2/m", "property": "plasma frequency and Fermi velocity", "method": {"name": "r²SCAN", "program": "The DFT code and BoltzTraP2 26.3.1", "known_error": "In our tests on 28 metals, its plasma frequencies missed the measured ones by 13% in the median and were mostly too high, most of all in the magnets Fe and FeSn, at 1.7 and 2.6 times the measured."}, "notes": ["BoltzTraP2 interpolated the bands from 2570 irreducible k-points. The sums over the Fermi surface are at 300 K, without spin–orbit coupling. The plasma frequency is Drude's, unscreened. All electrons are taken to have one mean free path λ, which isn't calculated. Correlations that make electrons heavier are left out."], "values": {"plasma_frequency_eV": 3.45, "rms_fermi_velocity_1e5_m_per_s": 3.22, "resistivity_times_mean_free_path_1e-16_ohm_m2": 14.7, "lowest_plasma_frequency_eV": 2.45, "highest_plasma_frequency_eV": 3.9, "resistivity_times_mean_free_path_along_best_axis_1e-16_ohm_m2": 11.9, "resistivity_times_mean_free_path_along_worst_axis_1e-16_ohm_m2": 26.0}, "structure": {"cell": {"a": 11.495, "b": 3.917, "c": 8.985, "beta": 126.6}, "sites": [["Y", "2a", 0, 0, 0], ["Rh", "4i", 0.0299, 0, 0.3738], ["Rh", "4i", 0.2573, 0, 0.8976], ["Rh", "4i", 0.3191, 0, 0.6493], ["Rh", "4i", 0.343, 0, 0.3597], ["P", "4i", 0.436, 0, 0.1976]], "relaxed_in": "r²SCAN", "starting_structure": "a calculated one from the Open Quantum Materials Database"}, "ground_state": {"method": "r²SCAN", "program": "dft", "energy_above_hull_meV_per_atom": 65, "magnetic_order": "none"}, "notes_on_the_results": {"notes": ["The plasma frequency is 3.90 eV at 10° from a, 3.81 along b and 2.45 at 10° from the normal to the ab plane, with a root mean square of 3.45. On their own k-mesh, these sums have 0.65 states per eV and atom at the Fermi level.", "The resistivity times λ is 11.9 × 10⁻¹⁶ Ω m² at 8° from a, 12.3 along b and 26.0 at 8° from the normal to the ab plane, with a harmonic mean of 14.7."]}, "run_times": {"this_property": ["r²SCAN single point with band energies, 9 runs (11 atoms, 300 k-points): from 11 s (bands at 128 k-points) to 43 s (bands at 320 k-points) on 16 vCPUs (AMD EPYC), summing to 3.4 min.", "BoltzTraP2, band interpolation and Boltzmann transport, 4 runs (11 atoms, 8 bands): from 4 s (128 irreducible k-points) to 34 s (2,570 irreducible k-points) on 4 vCPUs (AMD EPYC), summing to 49 s.", "Together these used 58 vCPU-minutes."]}}